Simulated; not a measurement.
{"material": "amorphous SiO₂/largely crystalline HfO₂ with an oxide layer of 75% Lu and 25% Al", "family": "dipole layers between amorphous silica and largely crystalline hafnia", "design": {"dopant": "Al", "codopant": "Lu", "share": 75}, "added_cations_1e14_per_cm2": {"Al": 1.81, "Lu": 5.44}, "method": "Learned potentials made this structure. NEP89 quenched the two films, and PET-MAD relaxed them, and then, with every mass set to 25 u, melted the middle of the stack at 5000 K, held it at 3200 K for 4.5 ps, cooled it to 1400 K in 9 ps and then to 100 K, and relaxed it. r²SCAN at 500 eV (PAW, Γ point, dipole correction) then relaxed it for up to 12 steps, towards 0.12 eV/Å. Atoms tagged 0 stayed where the potentials put them, and those tagged 2 moved as one body. The undoped stacks' and crystalline oxides' values were calculated beforehand in the DFT code, with the same PAW files. A threshold shift is the vacuum step of a blank, which is the same stack with a layer of HfO₂, less this stack's.", "check_against_measurements": "This method missed its check: for six elements, differences between mean shifts were 0.32 V off, where 0.25 was allowed and predicting no change gives 0.44. That supports a large change's direction, and not its size. The other quantities are unchecked. Measured with Al alone, in other stacks: +40 mV for each 10¹⁴/cm² (Suarez-Segovia et al., IEEE Electron Device Letters), and +0.12 V for 0.56 nm of its oxide (Zheng et al., IEEE Transactions on Electron Devices, 2022). No measured shift was compared for Lu.", "limits": "There is no silicon channel, gate metal or fixed charge, and the layer was put at the interface by hand. The potentials have no explicit long-range electrostatics. PET-MAD's energies favour large dipoles more than r²SCAN's do, so it probably exaggerates differences between layers. The slab's free faces can set its gap. The melt's height is fixed by an assumed volume for each oxide, which the added thickness mostly repeats.", "note": "This is one small glass. Its step scatters from glass to glass by 0.6 to 1.2 V, depending on the layer, so only the mean of many is a prediction. A state's shares are as the DFT code divides it among the atoms, and another division would give other shares.", "zero_of_the_shifts": "The blank only adds HfO₂ to HfO₂, which should shift nothing, yet its vacuum step lies 0.26 ± 0.05 V from that of the stack with no layer, for an unknown cause. So the zero of these shifts is unsure by about that much, and those from the blank were mostly more negative than the measured ones. This layer's mean shift is negative from the blank and positive from the stack with no layer, so the calculation doesn't show which way it moves a threshold.", "threshold_shift_of_all_cells_V": {"mean": -0.116, "standard_error": 0.075, "cells": 128, "mean_from_the_stack_with_no_layer": 0.149}, "r2SCAN": {"vacuum_step_hafnia_less_silica_eV": -1.689, "slab_gap_eV": 3.455, "highest_filled_state_shares": {"O": 0.88, "Si": 0.02, "Hf": 0.01, "Al": 0.0, "Lu": 0.09}, "lowest_empty_state_shares": {"O": 0.39, "Si": 0.0, "Hf": 0.61, "Al": 0.0, "Lu": 0.0}, "threshold_shift_V": 0.915, "largest_force_left_eV_per_angstrom": 0.493, "dopants": {"Al": {"effective_coordination_number": 4.83, "oxygen_bond_angstrom": 1.882, "share_of_its_oxygens_on_Si": 0.0, "share_of_its_oxygens_on_Hf": 1.0}, "Lu": {"effective_coordination_number": 5.19, "oxygen_bond_angstrom": 2.178, "share_of_its_oxygens_on_Si": 0.48, "share_of_its_oxygens_on_Hf": 0.52}}, "Si_O_Si_bridges": 42, "oxygens_on_one_Si": 12, "O_O_bonds": 0}, "structure_from_the_learned_potentials": {"cell_angstrom": [10.5, 10.5, 29.0], "elements": "O O O O O O Si O O O O Si O Si O O O O O O Si Si O O O Si O O Si Si O O Si O O O Si Si O O O Si O Si O Si O O O O O Si Si Si O O Si Si O Si O Si O Si O O O Si O O O Si O O O Hf O O O Hf Hf Hf O O O Hf Hf O O O O O O O O O O O Hf O O Hf O Hf O Hf O O Hf Hf O O Hf O O Hf Hf Hf O O O O O Hf Hf Hf O O O O O O Hf O O O Hf Hf O O Hf Hf O O Al Lu O Lu Lu O Lu O O O Lu O O O Al O O O Lu O", "tags": "10001101011011010100010001101011110100110100101110011000110110110010001012112222121121221212222111111221211221212112211222212111121221121112221211111111111111111111", "positions_angstrom": [[10.14, 8.708, 10.721], [0.661, 9.747, 8.198], [6.392, 0.08, 5.933], [7.056, 6.276, 7.823], [8.586, 1.768, 12.436], [6.73, 4.299, 9.802], [3.548, 4.322, 8.444], [2.43, 0.931, 15.814], [1.014, 5.761, 5.575], [6.754, 0.04, 13.117], [2.924, 5.663, 12.22], [2.032, 4.522, 5.874], [2.092, 9.204, 10.564], [6.469, 9.391, 9.934], [0.21, 8.219, 6.08], [8.95, 2.228, 9.554], [8.786, 9.761, 6.922], [3.644, 5.386, 9.653], [6.623, 9.384, 8.347], [3.448, 2.837, 9.092], [7.683, 5.137, 8.754], [3.449, 10.157, 10.483], [4.848, 4.446, 7.475], [6.923, 8.059, 5.997], [3.56, 4.6, 5.222], [10.406, 5.492, 9.33], [5.489, 6.243, 11.435], [0.083, 6.417, 7.986], [0.695, 9.736, 9.884], [8.781, 2.547, 7.947], [6.958, 7.989, 10.496], [0.059, 6.836, 13.056], [1.686, 10.101, 15.166], [3.446, 0.771, 11.594], [0.452, 0.403, 5.819], [0.424, 2.988, 11.689], [10.4, 6.648, 6.376], [6.131, 1.59, 6.5], [0.366, 3.921, 9.384], [7.872, 2.509, 14.887], [1.228, 3.154, 5.425], [10.052, 7.264, 11.566], [7.602, 1.926, 7.059], [0.953, 1.858, 6.386], [0.486, 6.213, 10.674], [5.069, 4.354, 5.868], [8.839, 5.734, 9.672], [4.916, 9.482, 10.385], [6.331, 1.995, 11.197], [2.431, 1.623, 6.995], [10.278, 2.245, 7.44], [10.439, 2.509, 10.226], [7.295, 0.884, 11.878], [3.51, 1.493, 8.188], [5.62, 2.829, 5.548], [5.017, 1.381, 7.654], [6.787, 7.116, 11.822], [6.289, 3.59, 11.232], [8.871, 6.285, 5.89], [4.118, 5.364, 11.241], [0.549, 0.894, 10.296], [7.275, 6.494, 6.231], [4.739, 3.883, 11.517], [8.302, 3.051, 13.416], [2.263, 4.556, 7.486], [8.531, 4.134, 7.815], [7.526, 10.432, 10.585], [10.399, 9.663, 6.752], [6.222, 5.468, 5.476], [3.064, 0.186, 8.997], [1.235, 10.358, 13.656], [7.186, 9.444, 6.812], [7.477, 4.147, 19.738], [3.989, 10.402, 23.766], [2.038, 4.926, 18.444], [9.017, 8.272, 19.69], [9.226, 2.755, 21.764], [7.486, 7.962, 23.72], [7.492, 10.404, 23.768], [5.737, 4.003, 23.348], [5.74, 2.88, 19.571], [7.488, 1.344, 22.243], [9.543, 9.862, 18.554], [7.549, 1.622, 20.083], [3.987, 2.709, 23.715], [2.298, 3.274, 15.796], [3.992, 6.589, 22.242], [9.239, 0.225, 21.954], [5.779, 6.782, 18.079], [3.986, 5.152, 23.774], [3.931, 1.617, 20.198], [2.232, 2.749, 21.763], [0.492, 5.149, 23.778], [9.234, 8.003, 21.763], [5.741, 0.226, 21.951], [9.45, 4.604, 18.094], [8.763, 2.074, 17.765], [5.56, 1.18, 18.275], [2.159, 3.27, 19.716], [7.242, 9.385, 19.591], [0.349, 4.373, 20.086], [5.741, 9.254, 23.34], [5.734, 2.752, 21.76], [2.128, 6.714, 16.057], [7.487, 5.154, 23.778], [9.252, 3.11, 19.665], [0.471, 6.833, 17.109], [0.482, 2.707, 23.719], [9.236, 4.004, 23.353], [5.745, 8.017, 19.677], [5.74, 5.473, 21.958], [4.072, 4.118, 19.813], [7.489, 6.592, 22.248], [2.649, 2.187, 18.039], [4.342, 9.409, 19.391], [2.242, 9.251, 23.341], [0.492, 6.586, 22.246], [7.516, 0.423, 18.258], [0.468, 1.802, 19.87], [2.248, 7.998, 21.756], [7.481, 2.71, 23.721], [3.996, 7.96, 23.714], [9.24, 5.476, 21.966], [2.516, 8.264, 19.461], [3.988, 1.34, 22.241], [9.07, 3.489, 16.192], [0.498, 7.201, 19.808], [7.468, 9.836, 16.6], [0.456, 2.835, 16.377], [0.497, 7.957, 23.713], [8.612, 7.254, 18.067], [2.24, 5.471, 21.956], [9.24, 9.255, 23.346], [2.173, 10.086, 18.682], [7.478, 6.82, 20.172], [0.49, 10.398, 23.772], [7.444, 5.522, 18.165], [4.12, 5.439, 18.235], [9.473, 4.113, 13.907], [2.237, 0.223, 21.952], [0.488, 1.339, 22.245], [2.238, 4.002, 23.348], [2.263, 3.018, 13.86], [5.741, 8.001, 21.756], [3.781, 0.594, 18.766], [1.17, 4.822, 12.956], [5.789, 4.196, 17.937], [1.777, 1.443, 12.54], [9.524, 8.56, 16.631], [7.266, 4.023, 12.525], [8.561, 6.241, 14.099], [0.351, 10.072, 16.142], [6.604, 7.422, 13.405], [3.512, 4.988, 16.338], [6.917, 9.207, 14.628], [8.703, 8.168, 14.798], [8.002, 5.233, 16.091], [3.044, 7.284, 17.816], [0.408, 5.662, 18.663], [3.996, 6.864, 20.118], [8.446, 6.742, 11.913], [2.329, 8.567, 15.322], [0.765, 0.93, 17.737], [1.348, 5.121, 15.07]]}, "structure_after_r2SCAN": {"cell_angstrom": [10.5, 10.5, 29.0], "elements": "O O O O O O Si O O O O Si O Si O O O O O O Si Si O O O Si O O Si Si O O Si O O O Si Si O O O Si O Si O Si O O O O O Si Si Si O O Si Si O Si O Si O Si O O O Si O O O Si O O O Hf O O O Hf Hf Hf O O O Hf Hf O O O O O O O O O O O Hf O O Hf O Hf O Hf O O Hf Hf O O Hf O O Hf Hf Hf O O O O O Hf Hf Hf O O O O O O Hf O O O Hf Hf O O Hf Hf O O Al Lu O Lu Lu O Lu O O O Lu O O O Al O O O Lu O", "tags": "10001101011011010100010001101011110100110100101110011000110110110010001012112222121121221212222111111221211221212112211222212111121221121112221211111111111111111111", "positions_angstrom": [[10.086, 8.841, 10.608], [0.661, 9.747, 8.198], [6.392, 0.08, 5.933], [7.056, 6.276, 7.823], [8.49, 2.03, 12.348], [6.655, 4.37, 9.764], [3.548, 4.322, 8.444], [2.687, 1.319, 15.04], [1.014, 5.761, 5.575], [6.705, 0.206, 12.978], [2.922, 6.101, 12.098], [2.032, 4.522, 5.874], [2.064, 9.239, 10.572], [6.442, 9.568, 9.915], [0.21, 8.219, 6.08], [8.982, 2.313, 9.571], [8.786, 9.761, 6.922], [3.603, 5.463, 9.586], [6.623, 9.384, 8.347], [3.448, 2.837, 9.092], [7.683, 5.137, 8.754], [3.42, 10.178, 10.498], [4.848, 4.446, 7.475], [6.923, 8.059, 5.997], [3.56, 4.6, 5.222], [10.401, 5.513, 9.326], [5.511, 6.471, 11.216], [0.083, 6.417, 7.986], [0.71, 9.838, 9.856], [8.781, 2.547, 7.947], [7.091, 8.3, 10.599], [0.08, 7.177, 12.969], [1.764, 10.473, 14.806], [3.47, 0.792, 11.607], [0.452, 0.403, 5.819], [0.546, 3.059, 11.674], [10.4, 6.648, 6.376], [6.131, 1.59, 6.5], [0.413, 3.974, 9.383], [7.886, 2.903, 14.814], [1.228, 3.154, 5.425], [10.034, 7.45, 11.466], [7.602, 1.926, 7.059], [0.953, 1.858, 6.386], [0.448, 6.3, 10.666], [5.069, 4.354, 5.868], [8.834, 5.707, 9.688], [4.895, 9.514, 10.37], [6.135, 2.202, 11.261], [2.431, 1.623, 6.995], [10.278, 2.245, 7.44], [10.497, 2.553, 10.226], [7.216, 1.127, 11.781], [3.51, 1.493, 8.188], [5.62, 2.829, 5.548], [5.017, 1.381, 7.654], [6.808, 7.263, 11.753], [6.173, 3.791, 11.222], [8.871, 6.285, 5.89], [4.092, 5.634, 11.152], [0.578, 0.974, 10.184], [7.275, 6.494, 6.231], [4.648, 4.16, 11.553], [8.25, 3.345, 13.289], [2.263, 4.556, 7.486], [8.531, 4.134, 7.815], [7.407, 10.76, 10.422], [10.399, 9.663, 6.752], [6.222, 5.468, 5.476], [3.064, 0.186, 8.997], [1.034, 10.666, 13.397], [7.186, 9.444, 6.812], [7.478, 4.815, 19.349], [3.966, 11.131, 23.394], [1.993, 5.424, 17.911], [8.983, 8.898, 19.321], [9.202, 3.484, 21.393], [7.462, 8.691, 23.349], [7.468, 11.134, 23.397], [5.713, 4.732, 22.977], [5.718, 3.55, 19.205], [7.464, 2.074, 21.872], [9.521, 10.491, 18.208], [7.516, 2.31, 19.726], [3.963, 3.438, 23.344], [2.338, 3.879, 15.578], [3.968, 7.318, 21.871], [9.215, 0.954, 21.583], [5.766, 7.438, 17.687], [3.962, 5.882, 23.402], [3.892, 2.3, 19.809], [2.208, 3.478, 21.392], [0.468, 5.878, 23.407], [9.21, 8.732, 21.391], [5.717, 0.955, 21.58], [9.482, 5.194, 17.728], [8.858, 2.635, 17.495], [5.564, 1.873, 17.926], [2.16, 3.872, 19.318], [7.236, 10.053, 19.243], [0.392, 5.024, 19.712], [5.717, 9.983, 22.969], [5.711, 3.482, 21.389], [2.07, 7.208, 15.696], [7.463, 5.883, 23.406], [9.248, 3.777, 19.318], [0.402, 7.406, 16.733], [0.458, 3.436, 23.347], [9.212, 4.733, 22.981], [5.727, 8.69, 19.291], [5.716, 6.202, 21.587], [4.009, 4.796, 19.435], [7.465, 7.322, 21.877], [2.678, 2.709, 17.598], [4.357, 10.061, 18.881], [2.219, 9.98, 22.97], [0.469, 7.316, 21.874], [7.48, 1.067, 17.902], [0.462, 2.45, 19.564], [2.224, 8.727, 21.385], [7.457, 3.44, 23.35], [3.972, 8.689, 23.342], [9.216, 6.206, 21.594], [2.477, 8.916, 19.103], [3.965, 2.069, 21.869], [9.19, 3.998, 15.883], [0.494, 7.827, 19.427], [7.44, 10.392, 16.315], [0.51, 3.161, 16.038], [0.473, 8.686, 23.341], [8.586, 7.872, 17.694], [2.216, 6.2, 21.584], [9.216, 9.985, 22.974], [2.141, 10.756, 18.454], [7.445, 7.508, 19.812], [0.466, 11.127, 23.4], [7.424, 6.132, 17.761], [4.101, 6.113, 17.864], [9.465, 4.412, 13.693], [2.213, 0.952, 21.581], [0.464, 2.068, 21.874], [2.214, 4.732, 22.977], [2.457, 3.665, 13.671], [5.718, 8.731, 21.385], [3.768, 1.242, 18.381], [1.155, 5.134, 12.72], [5.737, 4.849, 17.591], [2.062, 1.789, 12.697], [9.534, 9.181, 16.281], [7.18, 4.283, 12.449], [8.63, 6.658, 13.981], [0.618, 10.485, 16.003], [6.596, 7.529, 13.338], [3.545, 5.675, 15.943], [6.709, 9.426, 14.504], [8.614, 8.636, 14.55], [7.963, 5.691, 15.818], [2.919, 7.879, 17.472], [0.414, 6.269, 18.257], [3.986, 7.553, 19.742], [8.466, 6.852, 11.823], [2.444, 8.967, 14.892], [0.625, 1.473, 17.52], [1.178, 5.507, 14.924]]}, "run_times": ["melt and quench of 2 cells with the learned potential PET-MAD, 64 runs (164 atoms): 2,341 to 5,345 s each on 4 vCPUs (AMD EPYC, Intel Xeon).", "r²SCAN relaxation, 128 runs (164 atoms): 129 to 1,800 s each on 16 vCPUs (AMD EPYC, Intel Xeon).", "HSE06 single point, 4 runs (164 atoms): 453 to 1,175 s each on 16 vCPUs (AMD EPYC, Intel Xeon)."]}